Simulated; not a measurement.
{"formula": "Sc12Fe6Sn", "space_group": "Im-3", "property": "vacancy", "of": {"defect": "Sn vacancy", "charge": 0}, "method": {"name": "r²SCAN supercell, relaxed in a fixed cell", "program": "dft", "known_error": "In 25 pure metals the vacancy's energy was 0.3 eV from the measured one on average and up to 1.1 eV off; no alloy or metallic compound was checked, and of magnetic compounds only two oxides, whose O vacancies were 0.3 and 0.9 eV too high."}, "notes": ["It is in a ferromagnetic supercell of 76 atoms that repeats every 12.9 Å.", "In the compound the chemical potential of Sn is at most its element's, and wherever it is lower, the vacancy costs less by as much.", "The values leave out spin–orbit coupling.", "The remaining notes are on the crystal's structure and ground state.", "r²SCAN puts the magnetic metals Cr, Fe and Co too low in energy beside many of their compounds, so one that has been made can seem unstable, most of all where that element is among its competing phases.", "r²SCAN can give a metal moments that are too large, or that the real one lacks, and can choose the wrong order."], "structure": {"cell": {"a": 9.097}, "sites": [["Sc", "24g", 0, 0.1957, 0.2933], ["Fe", "12e", 0.1173, 0, 0.5], ["Sn", "2a", 0, 0, 0]], "relaxed_in": "r²SCAN", "starting_structure": "a calculated one from the Alexandria database"}, "values": {"formation_energy_with_its_atom_put_in_its_element_eV": 4.11, "the_same_with_no_atom_moved_eV": 4.21, "element_as": "grey Sn (space group Fd-3m)", "change_of_net_moment_muB": -1.5}, "ground_state": {"method": "r²SCAN", "program": "dft", "energy_above_hull_meV_per_atom": 95, "magnetic_order": "ferromagnetic"}, "notes_on_the_results": {"notes": ["Relaxing moves the nearest atoms: 12 Sc by 0.04 Å outwards.", "A learned potential (PET-OMat) gave DFT its first guess, and found no other low minimum by pushing the atoms around this vacancy."]}, "run_times": {"this_property": ["The learned potential PET-OMat, relaxations of a supercell with a vacancy (75 atoms, 1 defect position): 22 s on 16 vCPUs (AMD EPYC).", "r²SCAN relaxation in a fixed cell, 2 runs (16 k-points, spin-polarised): 35 s (76 atoms, 4 steps) and 1.7 min (75 atoms, 5 steps) on 16 vCPUs.", "r²SCAN single point, 3 runs (spin-polarised): from 35 s (19 atoms, 500 k-points) to 5.8 min (75 atoms, 5×5×5 k-mesh) on 16 vCPUs (Intel Xeon), summing to 7.8 min.", "r²SCAN single point (19 atoms, 4×4×4 k-mesh, spin-polarised): 46 s on 4 vCPUs (Intel Xeon).", "Together these used 2.8 vCPU-hours.", "Its runs, timed or not, include those on the perfect crystal, but not any shared ones behind its element's energy."]}}